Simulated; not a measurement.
{"reaction": "SnI3 → SnI2 + I", "what": "Loss of I from tin triiodide as a radical, in the gas", "about": "Each species is calculated as one uncharged molecule in vacuum, in its lowest form found, whatever its form in a real solid, liquid or vapour. Molecules are chosen to fill series, and some have never been made.", "series": ["Loss of I from MI3 as a radical, in the gas", "Loss of X from SnX3 as a radical, in the gas", "Loss of I from SnIₙ as a radical, in the gas"], "method": {"program": "The DFT code, in Gaussian basis sets, with all electrons and scalar relativity (X2C).", "structures": "Shapes, conformers and spins were searched with the learned potential OrbMol-v2. The lowest few of each spin were then relaxed in PBE0-D3(BJ), which also gave the harmonic vibrations. That used x2c-TZVPPall on C and H, and the energies' basis on other atoms.", "energies": "Single points on those structures, each with a search for lower electronic states, in x2c-TZVPPall (quadruple zeta from K on) with added diffuse functions, and with no counterpoise correction. Open shells are unrestricted, and so is a singlet where that lowers it. Each species has the spin that is lowest in ωB97M-V, which is the main method. ωB97M(2) is a double hybrid.", "CCSD(T)": "On restricted Hartree–Fock orbitals, in x2c-TZVPPall, plus MP2's change on going to x2c-QZVPPall with added diffuse functions. Hf to Hg instead have cc-pwCVTZ-PP and cc-pwCVQZ-PP, with core potentials. The valence is correlated, with any shells just under it, and the rest is frozen. It isn't extrapolated to a complete basis.", "thermal_terms": "An ideal gas at 1 bar, of rigid rotors with PBE0-D3(BJ)'s unscaled harmonic vibrations. The entropy of modes under about 100 cm⁻¹ is damped by Grimme's formula. Only one conformer counts, so entropies and free energies of floppy molecules are rough. All the methods share these terms, and the spin–orbit shift.", "charges_and_bond_orders": "Intrinsic charges and spin populations come from the DFT code's own form of intrinsic atomic orbitals, and bond orders are Wiberg–Mayer indices in similar orbitals.", "spin_orbit_coupling": "Its shift is that of self-consistent two-component PBE0, in a triple-zeta basis with spin–orbit core potentials on heavy atoms. A light degenerate radical has its first-order lowering instead, and a free F, Cl or Br atom has its hydride's shift plus that lowering (an atom's from the DFT code's built-in PBE atom)."}, "check_against_measurements": "On 36 measured main-group bond enthalpies (nearly all to H, halogens or alkyls, and none of them to Ga or In), ωB97M-V is off by a mean of 10 kJ/mol (3.1%), and passes the marks that were set beforehand. Its changes between like molecules are 18% off, and 40 of the 40 clear ones have the right sign. The other methods' mean errors are PBE0-D3(BJ) 4.7% on 39, r²SCAN-D4 5.4% on 39, ωB97M(2) 3.3%, CCSD(T) 3.3% on 38. Cases that the two ωB97M functionals were probably fitted to don't count for those.", "check_of_the_search": "Of 139 random reactions that were searched again, with 2.5 times the effort and other random starts, 0 of 263 species and 2 of 32 saddles came out over 4 kJ/mol lower. The largest fall in a barrier was 41 kJ/mol (13%). The reaction enthalpies moved by a mean of 0.1 kJ/mol (0.04%). That leaves out 1 whose repeat hadn't ended.", "products_less_reactants": {"enthalpy_at_298_K_kJ_per_mol": {"ωB97M-V": 92.3, "PBE0-D3(BJ)": 111.4, "r²SCAN-D4": 114.9, "ωB97M(2)": 98.2, "CCSD(T)": 91.0}, "agreement": "The 5 values agree on its sign. They span 24 kJ/mol, or 26% of ωB97M-V's.", "its_parts_kJ_per_mol": {"ωB97M-V electronic energy": 121.1, "spin–orbit shift": -27.4, "PBE0-D3(BJ) zero-point energy": -1.7, "heating to 298 K": 0.3}, "PBE0-D3(BJ)_entropy_at_298_K_J_per_mol_K": 124, "ωB97M-V_Gibbs_energy_at_1_bar_kJ_per_mol": {"298 K": 55, "500 K": 28, "700 K": 1}, "D3(BJ)_dispersion's_part_of_PBE0's_value_kJ_per_mol": 8.8}, "the_broken_bond_in_PBE0-D3(BJ)": {"ligand": "I", "distances_Å": {"Sn–I": 2.709}, "bond_order": 0.98, "relaxed_force_constant_N_per_m": 131, "ligand's_intrinsic_charge_e": -0.17, "ligand's_Bader_charge_e": -0.35, "electronic_energy_to_part_the_unrelaxed_fragments_kJ_per_mol": 144, "their_relaxation_afterwards_kJ_per_mol": {"the rest": -4, "the ligand": 0}}, "ceilings_on_the_rate": {"method": "A rough ceiling, as no path was searched: the equilibrium constant, times the rate at which the two products would rejoin if every collision of hard spheres 5 Å across did so, and at most kT/h. A barrier to rejoining, a change of spin or the need to line up makes the real rate lower, perhaps by powers of ten. It's the forward rate alone, in the high-pressure limit, so a small molecule at a reactor's pressure can be far slower, and a surface far faster. The rates aren't checked against measurements, and an error of 10 kJ/mol changes one 8-fold at 300 °C. The methods share their entropies, whose error can be tenfold too, and isn't in the spread.", "200 °C": {"log10_of_the_rate_per_s": {"ωB97M-V": 6.1, "PBE0-D3(BJ)": 4.0, "r²SCAN-D4": 3.6, "ωB97M(2)": 5.4, "CCSD(T)": 6.2}, "spread_across_methods_in_powers_of_ten": 2.6, "in_ωB97M-V": {"set_by": "the products' parting", "ΔH_kJ_per_mol": 92, "log10_of_the_prefactor_of_exp(−ΔH/RT)_per_s": 16.2}}, "300 °C": {"log10_of_the_rate_per_s": {"ωB97M-V": 7.9, "PBE0-D3(BJ)": 6.1, "r²SCAN-D4": 5.8, "ωB97M(2)": 7.3, "CCSD(T)": 8.0}, "spread_across_methods_in_powers_of_ten": 2.2, "in_ωB97M-V": {"set_by": "the products' parting", "ΔH_kJ_per_mol": 91, "log10_of_the_prefactor_of_exp(−ΔH/RT)_per_s": 16.2}}, "400 °C": {"log10_of_the_rate_per_s": {"ωB97M-V": 9.1, "PBE0-D3(BJ)": 7.7, "r²SCAN-D4": 7.4, "ωB97M(2)": 8.7, "CCSD(T)": 9.3}, "spread_across_methods_in_powers_of_ten": 1.9, "in_ωB97M-V": {"set_by": "the products' parting", "ΔH_kJ_per_mol": 91, "log10_of_the_prefactor_of_exp(−ΔH/RT)_per_s": 16.2}}}, "species": [{"species": "SnI3", "name": "tin triiodide", "formula": "I3Sn", "spin": "doublet", "⟨S²⟩_in_ωB97M-V": 0.76, "starts_relaxed": {"by the learned potential": 16, "by DFT, until clearly higher": 3}, "in_PBE0-D3(BJ)": {"bonds_to_the_centre": [{"ligand": "I", "count": 3, "distances_Å": {"Sn–I": 2.709}, "bond_order": 0.98, "relaxed_force_constant_N_per_m": 131, "ligand's_intrinsic_charge_e": -0.17}], "angles_degrees": {"I–Sn–I": [109]}, "centre's_charge_e": {"intrinsic": 0.5, "Bader": 1.05}, "centre's_intrinsic_spin_population": 0.46, "dipole_moment_D": 1.11, "highest_filled_level_eV": -6.89, "orbital_gap_eV": 2.1, "zero_point_energy_kJ_per_mol": 4.3, "entropy_at_298_K_J_per_mol_K": 397, "strongest_harmonic_infrared_bands_[cm⁻¹,km/mol]": [[164, 2], [205, 64]], "atoms_Å": "Sn 0.000 0.000 0.000; I 1.987 -1.442 -1.144; I 0.804 2.576 0.225; I -0.490 -0.985 2.475"}}, {"species": "SnI2", "name": "tin diiodide", "formula": "I2Sn", "spin": "singlet", "spins_tried": ["singlet", "triplet"], "starts_relaxed": {"by the learned potential": 14, "by DFT, until clearly higher": 6}, "in_PBE0-D3(BJ)": {"bonds_to_the_centre": [{"ligand": "I", "count": 2, "distances_Å": {"Sn–I": 2.729}, "bond_order": 1.11, "relaxed_force_constant_N_per_m": 133, "ligand's_intrinsic_charge_e": -0.23}], "angles_degrees": {"I–Sn–I": [100]}, "centre's_charge_e": {"intrinsic": 0.46, "Bader": 0.91}, "dipole_moment_D": 2.48, "highest_filled_level_eV": -7.24, "orbital_gap_eV": 3.93, "zero_point_energy_kJ_per_mol": 2.7, "entropy_at_298_K_J_per_mol_K": 341, "strongest_harmonic_infrared_bands_[cm⁻¹,km/mol]": [[192, 60]], "atoms_Å": "Sn 0.000 0.000 0.000; I 2.075 -1.748 0.292; I -0.242 0.886 2.570"}}, {"species": "I", "name": "iodine atom", "formula": "I", "smiles": "[I]", "spin": "doublet", "⟨S²⟩_in_ωB97M-V": 0.753}], "run_times": ["search over shapes, conformers and spins, with the learned potential OrbMol-v2, 2 runs (3 to 4 atoms): 11 to 12 s each on 4 vCPUs (AMD EPYC).", "PBE0-D3(BJ) relaxations and vibrations, in the DFT code, 3 runs (1 to 4 atoms): 6 to 1,297 s each on 4 vCPUs (AMD EPYC).", "single points in four functionals, with PBE0's charges and bond orders, in the DFT code, 3 runs (1 to 4 atoms): 7 to 166 s each on 4 vCPUs (AMD EPYC).", "PBE0 single points without and with spin–orbit coupling, in the DFT code, 3 runs (1 to 4 atoms): 4 to 72 s each on 4 vCPUs (AMD EPYC).", "CCSD(T) in a triple-zeta basis, and MP2 in a quadruple-zeta one, in the DFT code (4 atoms): 278 s on 16 vCPUs (AMD EPYC).", "CCSD(T) in a triple-zeta basis, and MP2 in a quadruple-zeta one, in the DFT code (3 atoms): 20 s on 8 vCPUs (AMD EPYC).", "CCSD(T) in a triple-zeta basis, and MP2 in a quadruple-zeta one, in the DFT code (1 atoms): 5 s on 4 vCPUs (AMD EPYC).", "PBE0-D3(BJ) single points of the two unrelaxed fragments, in the DFT code (3 atoms): 28 s on 4 vCPUs (AMD EPYC)."]}